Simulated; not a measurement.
{"formula": "Y6AsO12", "space_group": "R-3", "property": "a calculation that gave no result", "of": {"calculation": "the phonons' Boltzmann equation", "settings": {"functional": "r2SCAN", "temperature": 300, "grain": 100}}, "method": {"name": "the phonons' Boltzmann equation, for the crystal as relaxed in r²SCAN", "program": "dft"}, "notes": ["The remaining notes are on the crystal's structure and ground state.", "r²SCAN can give a metal moments that are too large, or that the real one lacks, and can choose the wrong order."], "caution": "The crystal's structure or ground state is in some doubt; see the notes after the results.", "structure": {"cell": {"a": 9.659, "c": 9.238}, "sites": [["Y", "18f", 0.0516, 0.2609, 0.6517], ["As", "3a", 0, 0, 0], ["O", "18f", 0.0375, 0.2261, 0.4033], ["O", "18f", 0.0438, 0.1821, 0.8922]], "relaxed_in": "r²SCAN", "starting_structure": "a calculated one from the Alexandria database"}, "ground_state": {"method": "r²SCAN", "program": "dft", "energy_above_hull_meV_per_atom": 69, "magnetic_order": "ferromagnetic"}, "notes_on_the_results": {"notes": ["The conductivity isn't settled, since in 2 of the first 2 pairs of displaced supercells the electrons settled with other magnetic moments than the crystal's at rest. The supercells have other k-points and another smearing than the ground state, which can change a metal's moments too.", "The remaining notes are on the crystal's structure and ground state.", "The ground state's Fermi level lies about 0.1 eV below a gap of about 4.1 eV, with 1 hole between them for every 19 atoms. The crystal's carriers and moments are those of holes in its anions' p bands. A functional without exact exchange spreads such holes too far, and so can a hybrid on the same symmetric structure. A real crystal would probably trap them, on single anions or in bonds between two, and not be a magnetic metal."]}, "run_times": {"this_calculation": ["Drawing of randomly displaced supercells: 2 s on 4 vCPUs (AMD EPYC).", "r²SCAN single point, 4 runs (spin-polarised): from 40 s (57 atoms, 3×3×3 k-mesh) to 94 s (95 atoms, 16 k-points) on 16 vCPUs (AMD EPYC), summing to 3.7 min.", "Together these used 60 vCPU-minutes."]}}